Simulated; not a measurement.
{"formula": "IrCu5Zn6", "space_group": "Cmmm", "property": "Bader charges", "method": {"name": "r²SCAN, with Bader's analysis of the density", "program": "our DFT code", "known_error": "In our tests on over 100 crystals, our DFT code's and VASP's mean charges of an element differed by 0.01 e in the median, and by about 0.3 e at most, in perchlorates, where our DFT code's match a calculation with all the electrons."}, "notes": ["Sites are numbered by element in the order of the structure's list, and are given only where an element's atoms differ by 0.05 e or more.", "A Bader charge is not an oxidation state: in a salt it's usually smaller, and in an alloy it also counts how the atoms share the space.", "Our own script averages the atoms' charges, and gives any maximum of the density on a bond between two like atoms of a non-metal or metalloid to those atoms.", "Electrons between the atoms, as in an electride, count as an atom's unless the density has a maximum there.", "The values leave out spin–orbit coupling."], "structure": {"cell": {"a": 3.772, "b": 11.374, "c": 7.104}, "sites": [["Ir", "2a", 0, 0, 0], ["Cu", "2d", 0, 0, 0.5], ["Cu", "4i", 0, 0.3295, 0], ["Cu", "4j", 0, 0.33, 0.5], ["Zn", "4l", 0, 0.5, 0.2542], ["Zn", "8n", 0, 0.1664, 0.2522]], "relaxed_in": "r²SCAN", "starting_structure": "a calculated one from the Alexandria database"}, "values": {"mean_charges_e": {"Ir": -0.97, "Cu": -0.1, "Zn": 0.24}, "charges_of_unlike_sites_e": {"Cu1": -0.11, "Cu2": -0.01, "Cu3": -0.17, "Zn1": 0.31, "Zn2": 0.21}, "mean_basin_volumes_Å3": {"Ir": 19.0, "Cu": 12.4, "Zn": 11.9}}, "ground_state": {"method": "r²SCAN", "program": "our DFT code", "energy_above_hull_meV_per_atom": 33, "magnetic_order": "none"}, "run_times": {"this_property": ["Our DFT code, r²SCAN single point with Bader charges (12 atoms, 540 k-points): 57 s on 4 vCPUs (AMD EPYC)."]}}